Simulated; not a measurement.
{"formula": "Ba6IrAu2", "space_group": "Pnnm", "property": "Mössbauer parameters", "of": {"nucleus": "197Au"}, "method": {"name": "r²SCAN", "program": "dft", "known_error": "Those of linear gold(I) were 11 to 38% too small, and those of square-planar gold(III) up to 1.9 mm/s off, most of all where the measured one is near zero."}, "notes": ["Spin–orbit coupling is left out, which can move the gradients at and beside Ir and Au. In our tests it moved some heavy elements' by next to nothing, and Bi's in Bi₂Se₃ by over half.", "The line was fitted to shifts from −1.47 to +2.45 mm/s, so one outside that range may be further off."], "structure": {"cell": {"a": 7.648, "b": 8.08, "c": 13.646}, "sites": [["Ba", "4g", 0.2191, 0.3147, 0], ["Ba", "8h", 0.2295, 0.8426, 0.158], ["Ir", "2a", 0, 0, 0], ["Au", "4f", 0, 0.5, 0.1774]], "relaxed_in": "r²SCAN", "starting_structure": "a calculated one from the Alexandria database"}, "values": {"sites": {"Au": {"isomer_shift_mm_per_s": null, "quadrupole_splitting_mm_per_s": 0.59, "Vzz_1e21_V_per_m2": 5.58, "asymmetry": 0.02, "Vzz_axis": "at 54° to its shortest bond (to Ba)"}}}, "ground_state": {"method": "r²SCAN", "program": "dft", "energy_above_hull_meV_per_atom": 0, "magnetic_order": "none", "kind_of_order_is_decided_in_this_method": false}, "notes_on_the_results": {"notes": ["The parameters are for atoms at rest. Velocities are for the γ ray of 77.3 keV. The splitting has the sign of eQVzz, for the ground level's tabulated quadrupole moment Q of +547 mb (Stone, IAEA, INDC(NDS)-0833, 2021).", "At Au the isomer shift comes out as +8.64 mm/s.", "At Au, a coarser mesh of k-points changes the quadrupole splitting by 0.03 mm/s.", "By Löwdin's projections in the DFT code, Au's d orbitals hold 9.71 electrons, and dxy + dx²−y² − (dxz + dyz)/2 − dz² is 0.00, with z along the axis of Vzz. These counts move charge from anions to cations, so they compare only between sites with like neighbours, and to about 0.03 electron. A positive imbalance makes Vzz more positive, but uneven p orbitals, which aren't counted, often outweigh it.", "The isomer shift is against a source in Pt, from the density at the nucleus by a straight line that is fitted to the measured shifts of 12 sites. It misses those by nearly a fifth of their range, so the shift isn't given as a value."]}, "run_times": {"this_property": ["r²SCAN single point with electric field gradients (18 atoms, 224 k-points): 91 s on 4 vCPUs (Intel Xeon).", "r²SCAN single point with electric field gradients on a coarser k-mesh as a check (18 atoms, 120 k-points): 76 s on 4 vCPUs (Intel Xeon).", "r²SCAN single point (18 atoms, 120 k-points): 42 s on 16 vCPUs (Intel Xeon).", "Together these used 22 vCPU-minutes."]}}